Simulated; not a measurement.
{"formula": "Na3CeY2O6", "space_group": "C2/m", "property": "band gap", "method": {"name": "HSE06, without phonons or spin–orbit coupling", "program": "dft", "known_error": "We have no test on such magnets, and in our tests on 44 magnetic insulators of 3d metals HSE06 missed the measured gap by 0.7 eV on average."}, "notes": ["The remaining notes are on the crystal's structure and ground state.", "r²SCAN+U can choose the wrong magnetic order, or give one to a crystal that really has none."], "caution": "The crystal's structure or ground state is in some doubt; see the notes after the results.", "values": {"band_gap_eV": 3.07, "gap_type": "direct", "valence_top_at": "Γ", "conduction_bottom_at": "Γ", "least_direct_gap_eV": 3.07, "sizes_of_the_largest_moments_within_atomic_spheres_μB": {"Ce": 0.93}}, "structure": {"cell": {"a": 6.01, "b": 10.418, "c": 5.866, "beta": 109.88}, "sites": [["Na", "2a", 0, 0, 0], ["Na", "4g", 0, 0.3288, 0], ["Ce", "2d", 0, 0.5, 0.5], ["Y", "4h", 0, 0.1665, 0.5], ["O", "4i", 0.2256, 0, 0.7158], ["O", "8j", 0.2439, 0.3272, 0.7141]], "relaxed_in": "r²SCAN+U (U = 1 eV on Ce)", "starting_structure": "a calculated one from the Alexandria database"}, "ground_state": {"method": "r²SCAN+U", "program": "dft", "energy_above_hull_meV_per_atom": 26, "band_gap_eV": 1.73, "magnetic_order": "ferromagnetic", "kind_of_order_is_decided_in_this_method": false}, "notes_on_the_results": {"notes": ["Both edges belong to the majority spin.", "The remaining notes are on the crystal's structure and ground state.", "The magnetic order is undecided, since the lowest states are too close to rank with confidence.", "The gap depends on the order: in r²SCAN+U and on the same k-points, another state, with opposed spins and no net moment, has a gap that is 0.05 eV wider."]}, "run_times": {"this_property": ["HSE06 single point with band energies (12 atoms, 36 k-points, bands at 3 k-points, spin-polarised): 49 s on 16 vCPUs (AMD EPYC)."]}}